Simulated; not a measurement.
{"formula": "BaLaMnS4", "space_group": "Cmcm", "property": "magnetocrystalline anisotropy and orbital moments", "method": {"name": "r²SCAN with spin–orbit coupling, in the projected form, by second variation, summed by tetrahedra", "program": "dft", "known_error": "On 20 ferromagnetic metals in our tests, given their measured structures and orders, it had the measured easy direction for 16 and the anisotropy constant within a factor of two for 10, but another order can reverse its sign. r²SCAN has no unique form for spins that can tilt. On 60 random magnets with small cells, in the DFT code but with smearing, older PAW data and coarser k-meshes, the spin–orbit part in its multicollinear form, which we trust less, differed from the projected form's by a median of 21%, and had the other sign for 6. In the projected form, second variation came within 10% of self-consistent runs for 56 of the 58 of those that had both."}, "notes": ["These values belong to the calculated collinear order, which may well not be the real one, and another order would have others.", "The anisotropy field is 2K/M, the magnetic hardness is √(K/μ₀M²), and the bound on the energy product is for a coercivity as large as that field.", "The anisotropy is for 0 K, and includes the dipolar energy. We haven't tested the orbital moments against measurements.", "The remaining notes are on the crystal's structure and ground state.", "Without a U, r²SCAN can turn an insulating sulfide or selenide with moments into a metal, as r²SCAN did GaV₄S₈ in our tests, though most such metals had no gap in HSE06 either.", "r²SCAN can give a metal moments that are too large, or that the real one lacks, and can choose the wrong order."], "structure": {"cell": {"a": 6.584, "b": 15.233, "c": 6.623}, "sites": [["Ba", "4c", 0, 0.1067, 0.25], ["La", "4c", 0, 0.3829, 0.25], ["Mn", "4c", 0, 0.7529, 0.25], ["S", "4c", 0, 0.5715, 0.25], ["S", "4c", 0, 0.9097, 0.25], ["S", "8d", 0.25, 0.25, 0]], "relaxed_in": "r²SCAN", "starting_structure": "a calculated one from the Alexandria database"}, "values": {"anisotropy_constant_MJ_per_m3": 0.06, "anisotropy_energy_meV_per_magnetic_atom": 0.063, "easy_axis": "b", "hard_axis": "a", "direction_is_clear_of_the_k_point_error": true, "anisotropy_field_T": 0.54, "magnetic_hardness_parameter": 0.98, "bound_on_the_energy_product_kJ_per_m3": 16, "spin_magnetisation_T": 0.28, "orbital_moments_μB": {"spins along b": {"La": -0.001, "Mn": 0.005}, "spins along c": {"La": -0.002, "Mn": 0.004}}}, "ground_state": {"method": "r²SCAN", "program": "dft", "energy_above_hull_meV_per_atom": 68, "magnetic_order": "ferromagnetic"}, "notes_on_the_results": {"notes": ["Spin–orbit coupling is added to the collinear state by second variation. In r²SCAN the spin moments within atomic spheres are Mn 3.62 μB.", "The easiest direction is b. Spins along c cost 0.063 meV per magnetic atom more, and along a, the hardest, 0.072. The barrier between the first two is K = 0.060 MJ/m³, to within about 0.001 from the k-points and how they are summed.", "In meV per magnetic atom, the energy along c less that along b is made of +0.093 from spin–orbit coupling in second variation with smearing, −0.002 from removing the smearing and −0.028 from the dipolar fields between the atoms (without a sample's shape). Half the change in each element's spin–orbit energy is Ba +0.006, La +0.003, Mn +0.085, S −0.001. That splits what two elements cause together equally between them, and would add up to the first part if second order were exact.", "Orbital moments are means over a site's atoms, projected on orthogonalised (Löwdin) atomic orbitals, in second variation, and positive where parallel to the atom's spin.", "The dipolar part is summed over the spin density of the run without spin–orbit coupling. It leaves out each atom's field on itself, taking an atom to be all the points that lie nearest to it. With touching spheres as the atoms, it would be −0.025 meV per magnetic atom, in place of −0.028.", "In its projected form, r²SCAN sees the spin density only along the direction that is being tested, so a tilt of the spins away from that direction has no exchange field.", "The finest k-mesh has 1,296 points. The directions' energies are summed on it by tetrahedra, which have no smearing but converge more slowly with the k-mesh. The density, the spin and orbital moments and the elements' shares have a Gaussian smearing of 0.1 eV. The PAW data and the cutoff, of 528 eV, are the defaults of the DFT code."]}, "run_times": {"this_property": ["r²SCAN single point (14 atoms, 162 k-points, spin-polarised): 2.0 min on 4 vCPUs (Intel Xeon).", "NumPy and SciPy, dipolar sum over the spin density: 33 s on 4 vCPUs (Intel Xeon).", "r²SCAN single point with force-theorem magnetic anisotropy, continued from the converged state (14 atoms, 162 k-points, 1,296-point k-mesh for the non-self-consistent bands, spin-polarised): 17 min on 4 vCPUs (Intel Xeon).", "Together these used 77 vCPU-minutes."]}}